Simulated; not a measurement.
{"defect": "As in place of Ga (an antisite)", "place": "5.2 Å into the In₀.₅Ga₀.₅As from interface 1, the (001) interface of In₀.₅Ga₀.₅As under InP", "stack": "In₀.₅Ga₀.₅As on InP(001)", "series": ["As on the Ga site of In₀.₅Ga₀.₅As in a stack of In₀.₅Ga₀.₅As on InP(001), by its depth at interface 1, the (001) interface of In₀.₅Ga₀.₅As under InP"], "model": "The clean cell has 192 atoms and is 11.8 × 11.8 Å in the plane. It repeats 19 Å of In₀.₅Ga₀.₅As and 16 Å of InP, with no vacuum. The cell is a coherent (001) superlattice of 19 Å of In₀.₅Ga₀.₅As and 16 Å of InP, with InP's r²SCAN lattice constant in the plane (a = 5.907 Å). The In₀.₅Ga₀.₅As is stretched by 0.3%. An alloy is ordered, so that each site's four neighbours have their sublattice's mean composition, and its band edges differ somewhat from a random one's. Both interfaces have In–As bonds. It was built from the ideal lattices, and r²SCAN relaxed its atoms and its period.", "method": "Plane-wave PAW DFT in our DFT code, with waves that fade out about a cutoff of 510 eV and end at 561, the one k-point (¼, ¼, ¼) and 0.01 eV of Gaussian smearing. The meta-GGA r²SCAN and the screened hybrid HSE06 each relaxed all the atoms, at a fixed lattice. The learned potential PET-MAD, which knows no charge, relaxed 46 starts near this site and proposed 16 forms. Rough neutral single points, and then the relaxed states' orbitals, suggested which charges could be stable with the Fermi level between about -0.3 and 1.1 eV on HSE06's scale below. No charge past ±4 was tried, nor past ±2 in a cell that differs from the clean one only by an O atom or an added H. r²SCAN relaxed the likeliest forms, and some that were built by rule, with the charge +2, +1, 0, −1 or −2. In each charge that it held, it also relaxed any new form among the lowest two that another learned potential found from those forms and 32 or more distortions. That search had two rounds, whose starts and forms are counted together, repeats included. The second had more and other distortions, and handed up to twice as many forms to r²SCAN. HSE06 relaxed the lowest of them and further starts, with the charge +2, +1, 0, −1 or −2. Each charge's lowest state was then solved again, in every functional, with a free spin and a search for lower electronic states. A charge counts only if it stays at the defect. Its periodic images are removed by this study's own solution of Komsa and Pasquarello's model, with a Gaussian charge and a fitted dipole between layers of calculated permittivity, lined up at the far atoms. As a check, HSE06 relaxed each state again in a cell of twice the area, without that search. A layer's band edges are calculated apart, in the same functional on a k-mesh, and lined up by the potential at its inner atoms. They are the bulk material's, and lack a thin layer's confinement, though a monolayer's are those of the lone sheet. A crystal's have r²SCAN's shift from spin–orbit coupling, which nothing else has, and a glass's lie in the tails of its bands. No energy has vibrations or temperature.", "known_errors": "Against 10 measured levels of dangling bonds at Si and SiC under SiO₂, HSE06 was 0.58 eV off on average (28% of the gap). That failed our check, as it did no better between like cases than predicting no change. On Si its +1/0 levels were on average 0.31 eV too low (28%), and its 0/−1 levels 0.13 eV too high (12%). On SiC those of a C adatom over a second-layer C, which may not be the measured centre, were 2.01 eV too high (62%). Against 46 measured levels of main-group defects in bulk crystals, placed in the middle of such stacks' channels, HSE06 gave a value for 43, and was 0.13 eV off on average (7% of the gap). That missed our marks, but beat predicting no change between like cases. Against 24 measured levels of transition metals placed likewise, HSE06 was 0.18 eV off on average (13% of the gap). That passed our check. Against 7 measured valence offsets of heterojunctions, HSE06 was 0.12 eV off on average (23% of their size). That missed our marks, but beat predicting no change between like cases. HSE06's isotropic hyperfine couplings were a median of 22% from 9 measured ones. That missed our marks, but beat predicting no change between like cases. This stack's HSE06 barrier for holes from In₀.₅Ga₀.₅As into InP, as a mean over its interfaces, is 0.11 eV (33%) over the median of 3 laboratories' measurements. A 4×4 k-mesh moved r²SCAN's formation energies of seven defects by up to 0.03 eV (about 1%) in a stack on Si that is 12 Å wide, and a Si vacancy's by 0.18 eV (about 5%) in one of 11 Å. The search for forms had one round unless the method says two, and it can miss a lower one, above all in a glass. After one round, a harder search put some charge over 0.1 eV lower in r²SCAN in 18 of 70 random defects, by 0.55 eV on average (19% of those formation energies) and up to 1.3. After two, a third round did so in 8 of 50 others, by 0.47 eV on average (23% of those formation energies) and up to 1.0. A state with fewer than two unpaired electrons had our DFT code's light search for lower electronic states, and its standard one lowered none of 180 such states. In 139 defects, VASP's r²SCAN levels on the same structures differed by 0.02 eV on average (0.8% of the first layer's HSE06 gap).", "conventions": "Edges, levels and orbitals count from each functional's own valence edge of In₀.₅Ga₀.₅As, where that layer comes nearest to the defect. A formation energy has the Fermi level there, and exchanges atoms with grey As and α-Ga. A solid element has its r²SCAN structure, with rVV10 for As, a dense k-mesh, and no spin unless it's Cr, Mn, Fe, Co or Ni. A hybrid's energy for a metal is a doubtful zero, as the program often warned there of an unstable state, and its search lowered Co and Ni by 0.1 to 0.3 eV an atom. Atoms keep their numbers in the clean stack. The near atoms' places count from the defect's centre, with z across the layers. Each is at its periodic image nearest that, so a bond may cross the cell's edge. An IAO charge is an atom's charge in our DFT code's intrinsic atomic orbitals. A distortion includes any shift of whole layers against each other, which so small a cell can exaggerate.", "the_site_in_the_clean_stack_in_HSE06": {"atoms": [{"atom": "Ga80", "bonds_angstrom": ["As 2.483", "As 2.484", "As 2.485", "As 2.485"], "bond_angles_degrees": [105.9, 107.5, 107.5, 109.1, 113.4, 113.5], "iao_charge": 0.1}]}, "band_edges_eV": {"HSE06": {"In₀.₅Ga₀.₅As": {"valence": 0.0, "conduction": 0.51}, "InP": {"valence": -0.46, "conduction": 0.86}}, "HISS": {"In₀.₅Ga₀.₅As": {"valence": 0.0, "conduction": 0.83}, "InP": {"valence": -0.5, "conduction": 1.2}}, "TASK": {"In₀.₅Ga₀.₅As": {"valence": 0.0, "conduction": 0.82}, "InP": {"valence": -0.47, "conduction": 1.31}}, "r²SCAN": {"In₀.₅Ga₀.₅As": {"valence": 0.0, "conduction": 0.19}, "InP": {"valence": -0.42, "conduction": 0.58}}, "G₀W₀ from HSE06, in the bulk crystal, on HSE06's scale, with no like correction to the defect's levels": {"known_error": "G₀W₀'s edges aren't shown to be better than the hybrids'. It has no vertex terms or vibrations, its gap of Si is 1.41 eV, or 26% over the 1.12 measured at room temperature, and a start from r²SCAN made seven crystals' gaps 6 to 15% narrower.", "In₀.₅Ga₀.₅As": {"valence": -0.54, "conduction": 0.13}, "InP": {"valence": -1.03, "conduction": 0.44}}}, "lowest held charges as the Fermi level rises through the gap of In₀.₅Ga₀.₅As": {"HSE06": ["+2", "+1", "0"], "HISS": ["+2", "+1", "0"], "TASK": ["+2", "+1", "0"], "r²SCAN": ["+1"]}, "charge_transition_levels": [{"charges": "+2/+1", "eV": {"HSE06": 0.19, "HISS": 0.34, "TASK": 0.13, "r²SCAN": -0.05}, "against In₀.₅Ga₀.₅As": {"in the gap": ["HSE06", "HISS", "TASK"], "under the valence edge": ["r²SCAN"]}, "in_HSE06": {"both_charges_can_be_the_lowest": true, "mass_weighted_distortion_angstrom_root_u": 2.2, "from the edges of In₀.₅Ga₀.₅As, eV": {"over_valence": 0.19, "under_conduction": 0.32}, "from the edges of InP, eV": {"over_valence": 0.66, "under_conduction": 0.67}, "at the fixed atoms of charge +2": {"vertical_level_eV": 0.37, "relaxation_energy_eV": 0.18}, "at the fixed atoms of charge +1": {"vertical_level_eV": 0.03, "relaxation_energy_eV": 0.17}, "eV in a cell of twice the area": 0.21}}, {"charges": "+1/0", "eV": {"HSE06": 0.48, "HISS": 0.66, "TASK": 0.45, "r²SCAN": 0.25}, "against In₀.₅Ga₀.₅As": {"in the gap": ["HSE06", "HISS", "TASK"], "over the conduction edge": ["r²SCAN"]}, "in_HSE06": {"both_charges_can_be_the_lowest": true, "mass_weighted_distortion_angstrom_root_u": 1.9, "from the edges of In₀.₅Ga₀.₅As, eV": {"over_valence": 0.48, "under_conduction": 0.04}, "from the edges of InP, eV": {"over_valence": 0.94, "under_conduction": 0.38}, "at the fixed atoms of charge +1": {"vertical_level_eV": 0.61, "relaxation_energy_eV": 0.13}, "at the fixed atoms of charge 0": {"vertical_level_eV": 0.35, "relaxation_energy_eV": 0.12}, "eV in a cell of twice the area": 0.52}}], "U = E(q+1) + E(q−1) − 2E(q), in eV, by q": {"+1": {"HSE06": 0.29, "HISS": 0.32, "TASK": 0.32, "r²SCAN": 0.3}, "0": {"r²SCAN": 0.88}}, "charge_states": [{"charge": "+2", "formation_energy_eV": {"HSE06": 1.6, "HISS": 1.5, "r²SCAN": 1.97}, "in_HSE06": {"net_spin_moment_mu_B": 0, "atoms": [{"atom": "As193", "bonds_angstrom": {"As88": 2.483, "As84": 2.484, "As72": 2.489, "As68": 2.489}, "bond_angles_degrees": [106.5, 108.0, 108.1, 108.3, 113.0, 113.0], "iao_charge": 0.33}], "new_bonds_angstrom": {"As68–As193": 2.49, "As72–As193": 2.49, "As84–As193": 2.48, "As88–As193": 2.48}, "largest_move_of_a_host_atom_angstrom": {"within 5 Å": 0.08, "beyond": 0.05}, "localised_orbitals": [{"eV": 0.34, "spin": "both", "filling": 0.0, "share_on_the_near_atoms": 0.71, "largest_shares": {"As68": 0.13, "As72": 0.13, "As193": 0.11, "As84": 0.1}}], "included_correction_for_periodic_images_eV": 0.1, "near_atoms_angstrom": {"As193": [0.0, 0.0, 0.03], "As72": [1.37, -1.48, -1.43], "As68": [-1.38, 1.48, -1.43], "As88": [1.37, 1.44, 1.52], "As84": [-1.37, -1.45, 1.52], "In58": [2.98, 0.06, -2.92], "In60": [-2.98, -0.06, -2.92], "Ga63": [0.07, 2.97, -2.94], "Ga64": [-0.07, -2.97, -2.94], "In74": [2.98, -2.97, 0.12], "In73": [2.98, 2.97, 0.02], "Ga95": [-0.07, 2.98, 2.98], "In75": [-2.98, 2.97, 0.12], "Ga96": [0.07, -2.98, 2.98], "In76": [-2.98, -2.98, 0.02], "In90": [2.98, -0.06, 3.05], "In92": [-2.99, 0.06, 3.05]}}, "change of HSE06's formation energy in a cell of twice the area, eV": 0.0}, {"charge": "+1", "formation_energy_eV": {"HSE06": 1.8, "HISS": 1.84, "r²SCAN": 1.92}, "in_HSE06": {"net_spin_moment_mu_B": 1, "atoms": [{"atom": "As193", "bonds_angstrom": {"As84": 2.535, "As88": 2.535, "As68": 2.58, "As72": 2.58}, "bond_angles_degrees": [104.9, 107.4, 107.4, 110.0, 113.6, 113.7], "iao_charge": 0.25}], "new_bonds_angstrom": {"As68–As193": 2.58, "As72–As193": 2.58, "As84–As193": 2.54, "As88–As193": 2.54}, "largest_move_of_a_host_atom_angstrom": {"within 5 Å": 0.1, "beyond": 0.03}, "hirshfeld_spins": {"As72": 0.17, "As68": 0.17, "As88": 0.11, "As84": 0.11}, "hyperfine_couplings_MHz": [{"atom": "As193", "isotope": "As-75", "isotropic": 2595.9, "principal_values": [2582.0, 2600.9, 2605.0]}, {"atom": "As72", "isotope": "As-75", "isotropic": 251.0, "principal_values": [190.4, 192.4, 370.3]}, {"atom": "As68", "isotope": "As-75", "isotropic": 250.0, "principal_values": [189.6, 191.6, 368.9]}, {"atom": "As88", "isotope": "As-75", "isotropic": 101.3, "principal_values": [59.4, 61.4, 183.1]}], "localised_orbitals": [{"eV": 0.04, "spin": "up", "filling": 1.0, "share_on_the_near_atoms": 0.72, "largest_shares": {"As68": 0.14, "As72": 0.14, "As193": 0.11, "As88": 0.1}}, {"eV": 0.59, "spin": "down", "filling": 0.0, "share_on_the_near_atoms": 0.7, "largest_shares": {"As72": 0.13, "As68": 0.13, "As193": 0.1, "As88": 0.1}}], "included_correction_for_periodic_images_eV": 0.02, "near_atoms_angstrom": {"As193": [0.0, 0.0, 0.01], "As88": [1.37, 1.47, 1.56], "As84": [-1.37, -1.47, 1.56], "As68": [-1.43, 1.56, -1.47], "As72": [1.42, -1.56, -1.47], "In58": [2.97, 0.02, -2.92], "In60": [-2.97, -0.02, -2.92], "In73": [2.96, 2.96, 0.04], "Ga63": [0.02, 2.98, -2.94], "Ga64": [-0.03, -2.99, -2.94], "In76": [-2.97, -2.97, 0.04], "Ga95": [-0.05, 2.98, 2.98], "Ga96": [0.04, -2.99, 2.98], "In75": [-2.99, 2.99, 0.1], "In74": [2.99, -2.99, 0.1], "In90": [2.98, -0.04, 3.04], "In92": [-2.98, 0.04, 3.04]}}, "change of HSE06's formation energy in a cell of twice the area, eV": 0.02}, {"charge": "0", "formation_energy_eV": {"HSE06": 2.27, "HISS": 2.49, "r²SCAN": 2.17}, "in_HSE06": {"net_spin_moment_mu_B": 0, "atoms": [{"atom": "As193", "bonds_angstrom": {"As84": 2.574, "As88": 2.576, "As68": 2.642, "As72": 2.645}, "bond_angles_degrees": [103.4, 106.7, 106.8, 111.0, 114.3, 114.6], "iao_charge": 0.21}], "new_bonds_angstrom": {"As68–As193": 2.64, "As72–As193": 2.64, "As84–As193": 2.57, "As88–As193": 2.58}, "largest_move_of_a_host_atom_angstrom": {"within 5 Å": 0.17, "beyond": 0.06}, "localised_orbitals": [{"eV": 0.37, "spin": "both", "filling": 1.0, "share_on_the_near_atoms": 0.72, "largest_shares": {"As72": 0.15, "As68": 0.15, "As193": 0.1, "As88": 0.1}}], "included_correction_for_periodic_images_eV": 0.0, "near_atoms_angstrom": {"As193": [0.0, 0.0, 0.0], "As84": [-1.37, -1.49, 1.59], "As88": [1.37, 1.49, 1.6], "As68": [-1.46, 1.62, -1.5], "As72": [1.45, -1.63, -1.5], "In58": [2.96, -0.02, -2.91], "In60": [-2.96, 0.02, -2.91], "In73": [2.94, 2.95, 0.06], "In76": [-2.95, -2.95, 0.06], "Ga63": [-0.02, 3.0, -2.95], "Ga64": [0.01, -3.01, -2.96], "Ga96": [0.02, -2.99, 2.99], "Ga95": [-0.03, 2.99, 2.99], "In74": [2.99, -3.0, 0.07], "In75": [-3.0, 3.0, 0.08], "In90": [2.97, -0.02, 3.04], "In92": [-2.97, 0.02, 3.04]}}, "change of HSE06's formation energy in a cell of twice the area, eV": 0.06, "higher_forms_without_the_electronic_search": {"r²SCAN": [{"eV_higher": 0.36, "net_spin_moment_mu_B": 0, "new_bonds_angstrom": {"As68–As193": 2.46, "As72–As193": 2.51, "As88–As193": 2.48}}, {"eV_higher": 0.42, "net_spin_moment_mu_B": 0, "new_bonds_angstrom": {"As68–As193": 2.49, "As84–As193": 2.49, "As88–As193": 2.45}}]}}], "HSE06's levels beyond that range, without the electronic search, eV": {"0/−1": 1.39, "0/−2": 1.41}, "agreement_of_the_functionals": {"formation_energies_of_one_sign": "3 of 3"}, "run_times": ["r²SCAN relaxation in our DFT code, 17 runs (192 atoms): 85 to 1,195 s each on 16 vCPUs (AMD EPYC, Intel Xeon).", "search of the defect's forms with the learned potential PET-MAD, 2 runs (192 atoms): 69 to 100 s each on 16 vCPUs (AMD EPYC).", "r²SCAN single point with a search for lower states in our DFT code, 6 runs (192 atoms): 127 to 574 s each on 32 vCPUs (AMD EPYC, AMD EPYC 9755, Intel Xeon).", "r²SCAN rough single points on the proposed forms in our DFT code, 2 runs (192 atoms): 211 to 423 s each on 16 vCPUs (Intel Xeon).", "r²SCAN relaxation in our DFT code, 12 runs (192 atoms): 216 to 803 s each on 32 vCPUs (AMD EPYC, Intel Xeon).", "relaxations with a learned potential, and not DFT, 10 runs (192 atoms): 3 to 11 s each on one shared H100.", "HSE06 relaxation in our DFT code, 6 runs (192 atoms): 292 to 751 s each on 32 vCPUs (AMD EPYC).", "HSE06 single point with a search for lower states in our DFT code (192 atoms): 58 s on one H200.", "HSE06 single point with a search for lower states in our DFT code, 7 runs (192 atoms): 62 to 73 s each on one H100.", "HISS single point with a search for lower states in our DFT code, 4 runs (192 atoms): 84 to 104 s each on one H100.", "TASK single point with a search for lower states in our DFT code, 3 runs (192 atoms): 20 to 28 s each on one H100.", "TASK single point with a search for lower states in our DFT code (192 atoms): 143 s on 32 vCPUs (AMD EPYC).", "HSE06 relaxation in our DFT code, 4 runs (384 atoms): 62 to 130 s each on one H100."]}